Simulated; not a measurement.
{"formula": "CaPd2Ga5", "space_group": "Immm", "property": "Bader charges", "method": {"name": "r²SCAN, with Bader's analysis of the density", "program": "our DFT code", "known_error": "In our tests on over 100 crystals, our DFT code's and VASP's mean charges of an element differed by 0.01 e in the median, and by about 0.3 e at most, in perchlorates, where our DFT code's match a calculation with all the electrons."}, "notes": ["A Bader charge is not an oxidation state: in a salt it's usually smaller, and in an alloy it also counts how the atoms share the space.", "Our own script averages the atoms' charges, and gives any maximum of the density on a bond between two like atoms of a non-metal or metalloid to those atoms.", "Electrons between the atoms, as in an electride, count as an atom's unless the density has a maximum there."], "values": {"mean_charges_e": {"Ca": 1.43, "Pd": -1.02, "Ga": 0.12}, "mean_basin_volumes_Å3": {"Ca": 14.6, "Pd": 21.7, "Ga": 17.2}}, "structure": {"cell": {"a": 3.995, "b": 7.236, "c": 9.976}, "sites": [["Ca", "2a", 0, 0, 0], ["Pd", "4j", 0.5, 0, 0.2562], ["Ga", "2d", 0.5, 0, 0.5], ["Ga", "8l", 0, 0.1933, 0.3583]], "relaxed_in": "r²SCAN", "starting_structure": "a calculated one from the Alexandria database"}, "ground_state": {"method": "r²SCAN", "program": "our DFT code", "energy_above_hull_meV_per_atom": 49, "magnetic_order": "none"}, "run_times": {"this_property": ["Our DFT code, r²SCAN single point with Bader charges (8 atoms, 640 k-points): 26 s on 4 vCPUs (AMD EPYC)."]}}